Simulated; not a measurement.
{"formula": "Fe3Co", "space_group": "C2/m", "property": "magnetic ground state among collinear orders", "method": {"name": "r²SCAN", "program": "dft", "known_error": "On metals of V to Ni other than oxides and halides in our tests, it told rightly whether a magnet has a net moment or is an antiferromagnet in 82 of 96, made strong magnets' net moments 14% too large on average, and gave moments to 13 of 22 that have no magnetic order. Its competing phases and elements may have used any of our builds. Put on one zero, their energies agreed within 0.13 meV per atom in nine of ten, but about one magnetic run in fifty ended in another state."}, "notes": ["The moments are spins alone, and a site's is that within a sphere whose radius is about 0.4 of its atom's shortest bond.", "A label such as Fe1 counts that element's sites, in the structure's order.", "Moments that are too large can reverse the polarisation's sign, as they do in iron.", "r²SCAN puts the magnetic metals Cr, Fe and Co too low in energy beside many of their compounds, so one that has been made can seem unstable, most of all where that element is among its competing phases.", "In our tests r²SCAN made most magnetic metals' net moments too large, a few by over half. A weak moment can be several times too large, and even a large one may not be real."], "caution": "Some of these results are doubtful; see the notes after them.", "structure": {"cell": {"a": 8.516, "b": 4.018, "c": 5.696, "beta": 109.65}, "sites": [["Fe", "2a", 0, 0, 0], ["Fe", "2c", 0, 0, 0.5], ["Fe", "4i", 0.2501, 0, 0.3704], ["Fe", "4i", 0.4978, 0, 0.753], ["Co", "4i", 0.2496, 0, 0.875]], "relaxed_in": "r²SCAN", "starting_structure": "a calculated one from the Alexandria database"}, "values": {"magnetic_order": "ferromagnetic", "kind_of_order_is_decided_in_this_method": true, "net_moment_μB_per_formula_unit": 9.8, "magnetisation_T": 2.49, "site_moments_μB": {"Fe1": 2.73, "Fe2": 2.84, "Fe3": 2.8, "Fe4": 2.8, "Co": 1.99}, "spin_polarisation_at_fermi_level_percent": -28, "list_of_orders": [{"order": "parallel spins", "energy_meV_per_magnetic_atom": 0}, {"order": "spins opposed in none of the Co–Fe4 pairs at 2.44 Å, all of the Fe1–Fe3 pairs at 2.44 Å, all of the Fe1–Fe4 pairs at 2.45 Å, none of the Co–Fe2 pairs at 2.45 Å and all of the Co–Fe1 pairs at 2.46 Å", "energy_meV_per_magnetic_atom": 197}, {"order": "spins opposed in none of the Co–Fe4 pairs at 2.44 Å, none of the Fe1–Fe3 pairs at 2.44 Å, none of the Fe1–Fe4 pairs at 2.45 Å, all of the Co–Fe2 pairs at 2.45 Å and none of the Co–Fe1 pairs at 2.46 Å", "energy_meV_per_magnetic_atom": 215}, {"order": "spins opposed in all of the Co–Fe4 pairs at 2.44 Å, all of the Fe1–Fe3 pairs at 2.44 Å, none of the Fe1–Fe4 pairs at 2.45 Å, none of the Co–Fe2 pairs at 2.45 Å and none of the Co–Fe1 pairs at 2.46 Å", "energy_meV_per_magnetic_atom": 283}]}, "measured": ["Measured on Fe3Co (phase not stated): saturation magnetisation 2.504 T (298 K).", "Measured on Fe0.75Co0.25 (alloy, Im-3m): saturation moment per atom 2.45 μB (magnetization).", "Measured on Fe3Co (phase not stated): saturation moment per atom 2.5 μB (approximate peak value of Fe-Co alloys near this composition)."], "ground_state": {"method": "r²SCAN", "program": "dft", "energy_above_hull_meV_per_atom": 29}, "notes_on_the_results": {"notes": ["By their coarse meshes of k-points, the list's energies can be several meV off.", "The polarisation is averaged over about 0.1 eV, and is negative since it favours the minority spin.", "Another structure of this formula, one from the Materials Project in space group P4/mmm, lies 23 meV per atom below the crystal.", "This is the lowest state found from 43 collinear starts. The list's distances and energies, per Fe or Co atom, are from rougher runs with fewer k-points, on the structure relaxed from parallel spins. With the two compared states relaxed and with the full k-points, the best other state lies 192 meV per Fe or Co atom higher. The list leaves out further states, from +235 up."]}}